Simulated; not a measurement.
{"step": "CH2NH* → CH2* + NH*", "face": "tetragonal WSi₂(112)", "about": "Part of a network of reactions for the thermal atomic layer deposition of WSi2 on itself. The slab was cut from the crystal at rev-vdW-DF2's lattice (a = 3.226, c = 7.858 Å), and is 8.4 Å thick, with its lowest 57% of atoms held and Si outermost. In rev-vdW-DF2 it had the lowest surface energy of 19 endings of 9 low-index faces that aren't polar, each in its smallest cell, at chemical potentials midway between those of the film's equilibria with its two neighbouring solids. In rev-vdW-DF2's tests of this slab with Cl, CO and an adatom, a finer k-mesh than the energies' moved an energy of adsorption by up to 0.005 eV (0.3%), a wider cell (where the site was the same) by 0.04 eV (2.4%), and more held layers by 0.09 eV (5.5%), where the percentages are of those energies' mean size. Its outer atoms shift off their symmetric places, in patterns that lie within 0.02 eV a cell of one another. The film is taken to be this form of the crystal, though it may grow in another, or be amorphous.", "method": "Plane-wave PAW DFT in our DFT code. rev-vdW-DF2 made the structures and vibrations, from starts that learned potentials proposed, and r²SCAN+rVV10, optB88-vdW and RPBE are single points on those structures. optB88-vdW is close kin to rev-vdW-DF2, so their agreement shows little, and RPBE has no dispersion, so it binds large fragments too weakly. A star marks what is adsorbed. Each fragment is alone in its cell on a clean face, where a film that grows is crowded and rough. Energies are electronic, with no zero-point energy unless they say so. The slab is W24Si60, with its lowest 48 atoms held, in a cell of 1.24 nm² by 25 Å, with a dipole correction. Its k-mesh is 2×2 shifted for structures and 3×3 for energies, which are extrapolated from a Gaussian smearing of 0.2 eV. Each energy had a search for lower electronic states. rev-vdW-DF2's also tested for a magnet, and the other methods have spin only where it found one. Wavenumbers are with the slab held still, so by the reduced mass the stretch of a bond to one of its atoms is too low, by up to about half where that atom is much the lighter. Reactants and products are each at their lowest found, and apart, from runs that aren't among those timed here. Free molecules and solids were relaxed in rev-vdW-DF2 too, in cells and meshes of their own, and each method has one cutoff for them and the slab. Atoms count as bonded within 1.22 times the sum of their covalent radii plus 0.1 Å, and hollows of different stacking aren't told apart.", "search": "The learned potential PET-MAD began 18 scans and 40 guesses with the bonds half made, and refined the lowest, which it also tried at 24 other places. Another learned potential climbed from 32 copies of the lowest tops. DFT tried 3 of the lowest paths, and a lower one may exist. Moves between sites and conformers are taken to be faster than the step. One calculator jumped between all these structures, which is the likely cause of any warning on its trajectory's energy.", "known_errors": ["Against 15 barriers of small molecules on Ru, Rh, Ir and NiAl, derived from measurements (three are those of functionals that match molecular beams, one of them RPBE), the mean absolute error was 0.41 eV (46% of the mean size) in rev-vdW-DF2, 0.50 (55%) in r²SCAN+rVV10, 0.35 (39%) in optB88-vdW and 0.16 (18%) in RPBE. On average rev-vdW-DF2 put the 7 from the gas 0.56 eV (77%) too low, the 5 splittings on the surface 0.29 eV (31%) too low and the 3 recombinations 0.28 eV (22%) too high. In rev-vdW-DF2, 29 differences between them of over 0.2 eV (0.87 on average) were 58% off, and 86% had the right sign. So rev-vdW-DF2 missed our pass mark (0.2 eV and 25%, with differences under 50% off and 85% right in sign). RPBE met it. Trends between faces are barely tested. No measured case had a halogen, a precursor or a large ligand, or was on Mo or a silicide.", "A random 162 steps were searched again on PET-MAD alone, about three times as hard and from another seed. In rev-vdW-DF2 its top was over 0.1 eV lower (about 14% of a typical barrier) in 24, and that much higher in 11. Only 10 of the lower ones were converged saddles that lead to the products, and those were at most 0.5 eV lower.", "As a test of the program alone, VASP made r²SCAN+rVV10 single points on the same structures for 1099 steps of smaller fragments without spin. Its barriers differed from our DFT code's by a mean 0.004 eV (0.6% of their mean size), and by at most 0.03."], "outcome": "The top is a saddle that was converged on DFT's forces, with a negative curvature along its mode. DFT relaxations from its two sides gave the structures before and after it. Those could stop at 0.05 eV/Å, so either may be a shelf and no true minimum.", "top_above_the_reactants_eV": {"rev-vdW-DF2": 1.35, "r²SCAN+rVV10": 1.47, "optB88-vdW": 1.31, "RPBE": 1.4, "range": "0.16 eV, 12% of their mean size (0.16 eV without RPBE)"}, "top_above_the_free_molecule_eV": {"rev-vdW-DF2": -0.48, "r²SCAN+rVV10": -0.61, "optB88-vdW": -0.52, "RPBE": 0.2, "range": "0.81 eV, 179% of their mean size (0.13 eV without RPBE)", "signs": "differ, but only by RPBE's"}, "reaction_energy_eV": {"rev-vdW-DF2": -0.6, "r²SCAN+rVV10": -0.66, "optB88-vdW": -0.61, "RPBE": -0.42, "range": "0.24 eV, 42% of their mean size (0.06 eV without RPBE)", "signs": "agree"}, "rates": {"about": "By transition-state theory, at kT/h over the highest in free energy of the top and the two sides, with no tunnelling, diffusion or count of equivalent paths. Where two fragments meet, a constant is per site, and is to be multiplied by both coverages. The adsorbate's atoms vibrate harmonically on a rigid slab, with imaginary modes and those under 50 cm⁻¹ raised to that, which understates the entropy of what is loosely bound.", "°C": [200, 300, 400], "forward": {"rev-vdW-DF2_zero_point_change_to_the_top_eV": -0.12, "rev-vdW-DF2_prefactor_over_the_top_at_300_°C_per_s": "9.3e+12", "log10_rate_constant_per_s": {"rev-vdW-DF2": [-0.3, 2.1, 3.8], "r²SCAN+rVV10": [-1.5, 1.1, 3.0], "optB88-vdW": [0.2, 2.5, 4.1], "RPBE": [-0.8, 1.7, 3.5], "range": [1.7, 1.4, 1.1], "range_without_RPBE": [1.7, 1.4, 1.1]}}, "backward": {"rev-vdW-DF2_zero_point_change_to_the_top_eV": -0.07, "rev-vdW-DF2_prefactor_over_the_top_at_300_°C_per_s": "2.2e+13", "log10_rate_constant_per_s": {"rev-vdW-DF2": [-6.8, -3.2, -0.7], "r²SCAN+rVV10": [-8.6, -4.7, -2.0], "optB88-vdW": [-6.4, -2.9, -0.4], "RPBE": [-5.3, -2.0, 0.4], "range": [3.3, 2.7, 2.4], "range_without_RPBE": [2.2, 1.8, 1.6]}}, "from_the_gas": {"about": "Of an ideal gas that is trapped at every collision, and then either leaves or takes this step, on 15 sites a nm².", "collisions_per_site_and_s_at_10_Pa": [15000.0, 14000.0, 13000.0], "log10_chance_per_collision": {"rev-vdW-DF2": [0.0, -0.3, -0.6], "r²SCAN+rVV10": [0.0, 0.0, -0.1], "optB88-vdW": [0.0, -0.1, -0.4], "RPBE": [-6.4, -5.9, -5.6], "range": [6.4, 5.9, 5.5], "range_without_RPBE": [0.0, 0.3, 0.5]}}}, "in_rev-vdW-DF2": {"apart": {"CH2NH*": "C to 1 Si; N to 1 Si", "CH2*": "C to 2 Si", "NH*": "N to 2 Si and 1 W"}, "along_the_path": {"before": {"eV_against_the_top_on_the_structures_mesh": -1.35, "parting_C1–N4_Å": 1.47, "bonded": "C to 1 Si; N to 1 Si"}, "top": {"eV_against_the_top_on_the_structures_mesh": 0.0, "parting_C1–N4_Å": 2.36, "bonded": "C to 1 Si; N to 2 Si"}, "after": {"eV_against_the_top_on_the_structures_mesh": -1.9, "parting_C1–N4_Å": 2.97, "bonded": "C to 2 Si; N to 2 Si and 1 W"}}, "at_the_top": {"bonds_to_the_slab_Å": {"C1–Si(s)": [1.83], "N4–Si(s)": [1.81, 1.88]}, "own_bonds_Å": {"C1–H2": 1.09, "C1–H3": 1.1, "N4–H5": 1.03}, "bader_charge_e": -1.97, "bader_charges_e": {"C1": -0.79, "H2": 0.05, "H3": 0.04, "N4": -1.64, "H5": 0.38}, "work_function_eV": {"clean": 4.63, "with_it": 4.29}, "largest_move_of_a_slab_atom_Å": 0.41, "wavenumbers_cm-1": "240i 157 201 353 494 528 591 662 710 762 896 1324 3005 3110 3335", "structure_Å": "C1 0.00 0.00 1.75; H2 0.86 0.45 2.24; H3 -0.65 -0.59 2.40; N4 1.16 -1.88 0.93; H5 0.86 -2.49 1.71; Si(s) -0.56 0.64 0.13; Si(s) 0.04 -2.14 -0.47; Si(s) 2.67 -2.56 0.04"}}, "notes": ["No barrier was sought between the gas and its adsorbed state."], "doubts": ["Some of these results are doubtful; see the notes after them."], "notes_on_the_results": {"doubts": ["CH2* moves distant atoms of the slab by up to 0.41 Å, so its energy may include a change of the face itself."]}, "run_times": ["a search for a fragment's poses with the learned potential PET-MAD (89 atoms): 189 s on 16 vCPUs (AMD EPYC).", "a search for a step's saddles with the learned potential PET-MAD (89 atoms): 1,152 s on 16 vCPUs (Intel Xeon).", "rev-vdW-DF2 search for a saddle and its ends in our DFT code, with the learned potential PET-MAD choosing the steps (89 atoms): 1,295 s on 16 vCPUs (Intel Xeon).", "rev-vdW-DF2 relaxation of a slab in our DFT code (84 atoms): 26 s on 16 vCPUs (AMD EPYC).", "rev-vdW-DF2 single point on a slab in our DFT code, with a search for lower electronic states, 3 runs (84 to 89 atoms): 16 to 186 s each on 16 vCPUs (AMD EPYC).", "r²SCAN+rVV10 single point on a slab in our DFT code, with a search for lower electronic states, 2 runs (84 to 89 atoms): 82 to 104 s each on 16 vCPUs (AMD EPYC).", "optB88-vdW single point on a slab in our DFT code, with a search for lower electronic states, 2 runs (84 to 89 atoms): 29 to 57 s each on 16 vCPUs (AMD EPYC, Intel Xeon).", "RPBE single point on a slab in our DFT code, with a search for lower electronic states, 2 runs (84 to 89 atoms): 19 to 35 s each on 16 vCPUs (AMD EPYC, Intel Xeon).", "searches for saddles and their ends with a learned potential, and not DFT (89 atoms): 27 s on one shared H100.", "rev-vdW-DF2 force constants of an adsorbate by finite differences in our DFT code (89 atoms): 741 s on 16 vCPUs (Intel Xeon)."]}